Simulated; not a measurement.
{"formula": "FeTiO3", "space_group": "R-3", "property": "relaxed structure and ground state", "method": {"name": "revPBE+D3", "program": "dft", "in_general": "The crystal is relaxed with density functional theory in a plane-wave PAW code, using revPBE+D3, with spin. That is revPBE, a GGA functional, with the D3(BJ) correction for dispersion forces. DFT starts from a learned potential's guess (PET-MAD or PET-OMat) where that lies near the starting structure, and from the starting structure too where the guess goes far. A few collinear magnetic orders are tried wherever a moment survives, and the relaxation keeps the starting symmetry unless such an order lowers it. All this is at 0 K, for perfectly ordered crystals, without zero-point energy, spin–orbit coupling or a Hubbard U.", "caveats": ["The ground state's runs didn't search the filling of the open d or f shell, so a state of lower energy, perhaps with a gap, may have been missed."]}, "structure": {"cell": {"a": 5.061, "c": 13.942}, "sites": [["Fe", "6c", 0, 0, 0.1485], ["Ti", "6c", 0, 0, 0.352], ["O", "18f", 0.0155, 0.3631, 0.9201]], "relaxed_in": "revPBE+D3", "starting_structure": "a measured one from the Crystallography Open Database", "before_relaxation": {"space_group": "R-3", "cell": {"a": 5.088, "c": 14.091}, "sites": [["Fe", "6c", 0, 0, 0.1446], ["Ti", "6c", 0, 0, 0.3536], ["O", "18f", 0.0162, 0.373, 0.9217]]}}, "values": {"volume_Å3_per_atom": 10.31, "density_g_per_cm3": 4.89, "formation_energy_eV_per_atom": -2.118, "band_gap_eV": 0.0, "magnetic_order": "ferromagnetic", "net_spin_moment_μB_per_formula_unit": 4.0, "largest_atomic_spin_moment_μB": 3.37}, "measured": ["Measured at an unlisted temperature: a = 5.088 Å and c = 14.091 Å (Yamanaka et al., Physics and Chemistry of Minerals, 2007; COD 9010912). The relaxed volume is 2.1% smaller. In the measured cell, the relaxed fractional coordinates put every atom within 0.06 Å of its measured place."], "notes_on_the_results": {"notes": ["Relaxed FeTiO₃: space group R-3, 10 atoms in the primitive cell, 10.31 Å³ per atom, 4.89 g/cm³", "Neighbours: Fe has 6 O (3 at 2.04 and 3 at 2.15 Å) [FeO₆ octahedron, angles 79 to 100°]. Ti has 6 O (3 at 1.90 and 3 at 2.09 Å) [TiO₆ octahedron, uneven bonds, angles 81 to 101°]. O has 2 Ti at 1.90 and 2.09 Å and 2 Fe at 2.04 and 2.15 Å. The shortest Fe–Ti distance is 2.84 Å, Fe–Fe 2.97 Å and Ti–Ti 2.97 Å.", "Formation energy: −2.118 eV per atom, from ferromagnetic bcc Fe (space group Im-3m), ω-Ti (space group P6/mmm; revPBE+D3 puts this form 19 meV per atom lower than hcp Ti) and O₂ molecules.", "Magnetism: ferromagnetic, with a net moment of 4.00 μB per formula unit (μ₀M = 0.905 T). The moments within atomic spheres, whose radii are about 0.4 of each atom's shortest bond and so grow with it, are Fe 3.37, O 0.10 μB.", "This is the lowest state found from 14 collinear starts. On the structure relaxed from parallel spins, rougher runs with fewer k-points give the states these energies in meV per Fe, by the share of Fe–Fe pairs that are opposed: parallel, 0; none at 2.97 Å and half at 4.14 Å, +16.4; none at 2.97 Å and all at 4.14 Å, +32; 1/3 at 2.97 Å and none at 4.14 Å, +50; all at 2.97 Å and all at 4.14 Å, +187. With each relaxed and with the full k-points, the best other state lies 13.8 meV per Fe higher. The list leaves out further states, from +51 up.", "The Fe ions lie on a symmetry axis with their d level partly filled. Uniform strains that split it led to no clearly lower state, but no run started from a Jahn–Teller distortion that alternates from ion to ion. So revPBE+D3 could have missed a gap that needs such a distortion, or an order of the orbitals or charges.", "Band gap (revPBE+D3): none, so it is a metal. The density of states at the Fermi level, averaged over about 0.1 eV, is 0.43 per eV per atom. Its spin polarisation is 100%, in favour of the minority spin. It is a half-metal: the majority spin has a gap of 1.85 eV, with the Fermi level 1.02 eV above the gap's lower edge."]}, "run_times": {"this_calculation": ["revPBE+D3 single point, 12 runs: from 3 s (10 atoms, 6×6×6 k-mesh, light settings) to 33 s (10 atoms, 5×5×5 k-mesh, spin-polarised, light settings) on 4 vCPUs (AMD EPYC), summing to 1.9 min.", "revPBE+D3 single point, 10 runs (spin-polarised): from 5 s (20 atoms, 108 k-points, light settings) to 44 s (20 atoms, 512 k-points) on 16 vCPUs (AMD EPYC), summing to 2.5 min.", "revPBE+D3 relaxation, 4 runs: from 12 s (10 atoms, 432 k-points, 9 steps) to 3.3 min (40 atoms, 121 k-points, spin-polarised, 9 steps) on 16 vCPUs (AMD EPYC), summing to 7.1 min.", "revPBE+D3 relaxation (10 atoms, 6×6×6 k-mesh, 2 steps): 4 s on 4 vCPUs (AMD EPYC).", "revPBE+D3 single point with band energies, 3 runs (10 atoms, 1,024 k-points, spin-polarised): from 9 s (bands at 15 k-points) to 35 s (bands at 31 k-points) on 16 vCPUs, summing to 60 s.", "s-dftd3, D3 dispersion energies at several volumes (10 atoms): 1 s on 4 vCPUs (AMD EPYC).", "Together these used 2.9 vCPU-hours."]}}